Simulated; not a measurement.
{"material": "amorphous SiO₂/largely crystalline HfO₂ with an oxide layer of 75% Be and 25% Li", "family": "dipole layers between amorphous silica and largely crystalline hafnia", "design": {"dopant": "Li", "codopant": "Be", "share": 75}, "added_cations_1e14_per_cm2": {"Be": 5.44, "Li": 1.81}, "method": "Learned potentials made this structure. NEP89 quenched the two films, and PET-MAD relaxed them, and then, with every mass set to 25 u, melted the middle of the stack at 5000 K, held it at 3200 K for 4.5 ps, cooled it to 1400 K in 9 ps and then to 100 K, and relaxed it. r²SCAN at 500 eV (PAW, Γ point, dipole correction) then relaxed it for up to 12 steps, towards 0.12 eV/Å. Atoms tagged 0 stayed where the potentials put them, and those tagged 2 moved as one body. The undoped stacks' and crystalline oxides' values were calculated beforehand in the DFT code, with the same PAW files. A threshold shift is the vacuum step of a blank, which is the same stack with a layer of HfO₂, less this stack's.", "check_against_measurements": "This method missed its check: for six elements, differences between mean shifts were 0.32 V off, where 0.25 was allowed and predicting no change gives 0.44. That supports a large change's direction, and not its size. The other quantities are unchecked. No measured shift was compared for Be. No measured shift was compared for Li.", "limits": "There is no silicon channel, gate metal or fixed charge, and the layer was put at the interface by hand. The potentials have no explicit long-range electrostatics. PET-MAD's energies favour large dipoles more than r²SCAN's do, so it probably exaggerates differences between layers. The slab's free faces can set its gap. The melt's height is fixed by an assumed volume for each oxide, which the added thickness mostly repeats.", "note": "This is one small glass. Its step scatters from glass to glass by 0.6 to 1.2 V, depending on the layer, so only the mean of many is a prediction. A state's shares are as the DFT code divides it among the atoms, and another division would give other shares.", "zero_of_the_shifts": "The blank only adds HfO₂ to HfO₂, which should shift nothing, yet its vacuum step lies 0.26 ± 0.05 V from that of the stack with no layer, for an unknown cause. So the zero of these shifts is unsure by about that much, and those from the blank were mostly more negative than the measured ones. This layer's mean shift is negative from the blank and positive from the stack with no layer, so the calculation doesn't show which way it moves a threshold.", "threshold_shift_of_all_cells_V": {"mean": -0.21, "standard_error": 0.079, "cells": 128, "mean_from_the_stack_with_no_layer": 0.055}, "r2SCAN": {"vacuum_step_hafnia_less_silica_eV": -1.77, "slab_gap_eV": 4.274, "highest_filled_state_shares": {"Si": 0.03, "O": 0.95, "Hf": 0.0, "Be": 0.01, "Li": 0.0}, "lowest_empty_state_shares": {"Si": 0.0, "O": 0.39, "Hf": 0.59, "Be": 0.0, "Li": 0.0}, "threshold_shift_V": 0.352, "largest_force_left_eV_per_angstrom": 0.11, "dopants": {"Be": {"effective_coordination_number": 2.88, "oxygen_bond_angstrom": 1.545, "share_of_its_oxygens_on_Si": 0.61, "share_of_its_oxygens_on_Hf": 0.44}, "Li": {"effective_coordination_number": 3.61, "oxygen_bond_angstrom": 1.951, "share_of_its_oxygens_on_Si": 0.75, "share_of_its_oxygens_on_Hf": 0.25}}, "Si_O_Si_bridges": 40, "oxygens_on_one_Si": 16, "O_O_bonds": 0}, "structure_from_the_learned_potentials": {"cell_angstrom": [10.5, 10.5, 27.0], "elements": "Si O O Si Si Si Si O O Si Si O Si O O O O O O Si O O Si O O O O Si O Si O Si O O O O O O Si O O O Si O Si O Si Si O Si O Si Si O O Si O O O O O O O Si O Si O O O O O O O O O Hf Hf Hf O O O Hf O Hf O Hf O Hf Hf Hf O O O Hf O O Hf Hf O O Hf Hf O O O Hf O O Hf O O Hf O O O O O Hf Hf O O Hf O O Hf O O Hf Hf O O O O O O O O O O O Hf O O O O Be O Be Li Be Li O O O Be O Be Be O", "tags": "000110000011010101110110011001011111011101001111100011011110010010101010121212222212222122112112112121211122111211212122112212222111211211211122111111111111111", "positions_angstrom": [[0.76, 0.581, 5.694], [4.452, 4.374, 7.86], [8.65, 3.185, 6.583], [5.932, 5.889, 12.535], [9.932, 5.387, 10.079], [4.683, 7.5, 6.393], [5.706, 1.906, 5.786], [0.191, 9.733, 6.4], [2.17, 0.05, 5.041], [8.631, 1.666, 5.994], [7.747, 7.163, 10.614], [4.013, 7.76, 10.609], [9.533, 9.768, 7.543], [8.721, 3.243, 13.73], [4.379, 6.017, 5.78], [0.473, 4.885, 11.188], [1.183, 1.844, 6.619], [1.832, 1.103, 11.347], [8.554, 5.763, 10.865], [10.209, 0.279, 14.482], [5.341, 3.475, 5.522], [5.712, 10.489, 9.412], [7.312, 3.768, 14.316], [3.704, 10.429, 7.296], [3.813, 7.754, 7.749], [4.476, 0.996, 11.599], [10.355, 6.889, 9.508], [9.352, 4.511, 7.187], [2.787, 3.875, 5.883], [10.174, 3.308, 14.535], [4.206, 8.718, 5.403], [4.649, 2.874, 14.627], [10.273, 9.668, 8.975], [4.625, 6.559, 16.113], [0.224, 1.809, 14.453], [6.252, 2.408, 10.446], [7.197, 1.58, 5.243], [3.484, 8.953, 13.036], [3.267, 4.24, 9.022], [7.123, 0.196, 11.643], [8.646, 0.603, 7.236], [5.617, 4.796, 11.46], [1.56, 3.396, 6.83], [2.054, 3.38, 8.376], [3.263, 7.375, 9.251], [2.485, 4.251, 15.993], [0.469, 8.382, 9.703], [3.247, 1.626, 10.726], [1.916, 8.229, 9.063], [7.62, 7.162, 7.542], [9.89, 1.242, 5.0], [4.726, 0.668, 8.326], [5.963, 0.872, 10.794], [3.646, 3.329, 10.441], [8.622, 8.436, 7.539], [0.658, 0.003, 11.774], [7.143, 6.991, 9.09], [3.474, 1.222, 9.21], [4.609, 6.639, 13.156], [9.582, 4.357, 8.783], [0.354, 4.46, 6.551], [0.864, 8.976, 11.204], [4.675, 0.869, 5.066], [4.265, 4.461, 6.235], [9.67, 0.483, 11.459], [3.661, 10.243, 5.671], [2.919, 5.758, 9.382], [8.454, 5.859, 6.958], [2.111, 6.859, 16.145], [5.608, 1.663, 7.403], [6.67, 7.151, 11.84], [6.298, 7.531, 6.655], [4.817, 5.133, 18.298], [6.526, 1.634, 21.997], [7.626, 8.66, 18.252], [5.088, 1.633, 20.471], [3.206, 5.775, 14.497], [10.344, 5.128, 20.467], [6.2, 10.382, 20.184], [8.971, 5.127, 21.935], [3.674, 6.888, 19.992], [10.338, 1.632, 20.468], [6.775, 5.225, 13.826], [5.086, 8.634, 20.477], [3.672, 10.386, 19.989], [7.674, 10.381, 21.569], [8.933, 3.373, 19.984], [3.469, 6.851, 17.877], [7.676, 6.881, 21.57], [7.677, 3.378, 21.567], [2.307, 8.615, 18.186], [6.185, 2.638, 14.037], [3.715, 8.638, 21.949], [0.856, 5.213, 16.736], [10.047, 5.066, 18.325], [8.926, 6.883, 19.985], [3.467, 10.484, 17.841], [8.886, 10.431, 17.839], [1.274, 8.633, 21.996], [10.152, 6.93, 16.48], [2.424, 6.883, 21.574], [8.72, 3.297, 17.827], [6.209, 3.381, 20.176], [7.458, 1.643, 17.711], [8.572, 8.531, 10.796], [3.393, 3.386, 17.761], [0.96, 3.38, 20.176], [6.532, 5.129, 21.997], [4.146, 10.03, 14.497], [10.397, 10.145, 15.99], [4.866, 8.452, 18.237], [2.425, 3.381, 21.57], [10.04, 3.65, 16.157], [2.23, 5.181, 18.258], [0.953, 6.883, 20.183], [4.841, 1.762, 18.403], [0.951, 10.384, 20.183], [8.676, 6.877, 17.915], [2.421, 10.384, 21.573], [8.967, 8.633, 21.94], [7.227, 6.903, 16.418], [6.269, 8.692, 16.73], [3.716, 1.633, 21.946], [3.682, 3.379, 19.988], [6.121, 5.204, 16.733], [6.201, 6.884, 20.186], [1.28, 5.13, 21.996], [10.338, 8.634, 20.469], [5.092, 5.13, 20.473], [1.902, 6.367, 13.162], [9.934, 1.653, 18.303], [10.156, 8.76, 18.27], [8.923, 10.384, 19.982], [7.549, 5.071, 18.165], [2.436, 1.65, 17.638], [6.527, 8.632, 22.0], [4.905, 3.391, 16.212], [5.195, 0.084, 16.722], [1.274, 1.636, 21.998], [6.051, 9.331, 14.628], [1.006, 8.553, 16.69], [7.506, 3.904, 15.928], [3.72, 5.132, 21.942], [8.966, 1.628, 21.942], [0.557, 4.476, 13.943], [7.469, 10.058, 14.724], [7.765, 9.986, 16.224], [5.335, 3.523, 10.825], [8.348, 1.458, 12.512], [0.927, 5.247, 12.611], [1.722, 8.216, 12.77], [2.795, 9.632, 15.949], [3.902, 1.478, 14.482], [8.673, 0.164, 13.993], [4.107, 7.846, 12.126], [0.746, 10.09, 13.405], [8.444, 9.973, 11.233], [5.968, 1.284, 17.47], [3.988, 4.086, 13.816]]}, "structure_after_r2SCAN": {"cell_angstrom": [10.5, 10.5, 27.0], "elements": "Si O O Si Si Si Si O O Si Si O Si O O O O O O Si O O Si O O O O Si O Si O Si O O O O O O Si O O O Si O Si O Si Si O Si O Si Si O O Si O O O O O O O Si O Si O O O O O O O O O Hf Hf Hf O O O Hf O Hf O Hf O Hf Hf Hf O O O Hf O O Hf Hf O O Hf Hf O O O Hf O O Hf O O Hf O O O O O Hf Hf O O Hf O O Hf O O Hf Hf O O O O O O O O O O O Hf O O O O Be O Be Li Be Li O O O Be O Be Be O", "tags": "000110000011010101110110011001011111011101001111100011011110010010101010121212222212222122112112112121211122111211212122112212222111211211211122111111111111111", "positions_angstrom": [[0.76, 0.581, 5.694], [4.452, 4.374, 7.86], [8.65, 3.185, 6.583], [5.77, 6.068, 12.382], [9.902, 5.406, 10.045], [4.683, 7.5, 6.393], [5.706, 1.906, 5.786], [0.191, 9.733, 6.4], [2.17, 0.05, 5.041], [8.631, 1.666, 5.994], [7.756, 7.212, 10.589], [4.007, 7.894, 10.504], [9.533, 9.768, 7.543], [8.443, 3.483, 13.472], [4.379, 6.017, 5.78], [0.448, 4.868, 11.122], [1.183, 1.844, 6.619], [1.772, 1.208, 11.254], [8.55, 5.808, 10.872], [10.015, 0.63, 14.238], [5.341, 3.475, 5.522], [5.697, 10.498, 9.418], [7.022, 3.909, 14.105], [3.704, 10.429, 7.296], [3.813, 7.754, 7.749], [4.41, 0.987, 11.606], [10.318, 6.911, 9.486], [9.352, 4.511, 7.187], [2.787, 3.875, 5.883], [9.891, 3.592, 14.274], [4.206, 8.718, 5.403], [4.329, 3.149, 14.315], [10.271, 9.703, 8.958], [4.366, 6.892, 15.792], [0.062, 2.152, 14.075], [6.227, 2.425, 10.539], [7.197, 1.58, 5.243], [3.217, 9.114, 12.866], [3.258, 4.267, 9.009], [7.07, 0.172, 11.606], [8.646, 0.603, 7.236], [5.607, 4.93, 11.315], [1.56, 3.396, 6.83], [2.054, 3.38, 8.376], [3.228, 7.402, 9.214], [2.231, 4.569, 15.651], [0.433, 8.404, 9.68], [3.219, 1.686, 10.697], [1.865, 8.219, 9.022], [7.62, 7.162, 7.542], [9.89, 1.242, 5.0], [4.726, 0.668, 8.326], [5.908, 0.874, 10.8], [3.646, 3.364, 10.435], [8.622, 8.436, 7.539], [0.568, 0.13, 11.624], [7.141, 6.998, 9.084], [3.493, 1.26, 9.2], [4.458, 6.858, 12.934], [9.582, 4.357, 8.783], [0.354, 4.46, 6.551], [0.811, 9.08, 11.146], [4.675, 0.869, 5.066], [4.265, 4.461, 6.235], [9.592, 0.598, 11.249], [3.661, 10.243, 5.671], [2.912, 5.781, 9.385], [8.454, 5.859, 6.958], [1.834, 7.179, 15.802], [5.608, 1.663, 7.403], [6.664, 7.265, 11.79], [6.298, 7.531, 6.655], [4.526, 5.45, 17.927], [6.213, 1.953, 21.629], [7.302, 8.965, 17.906], [4.775, 1.952, 20.103], [3.02, 6.059, 14.251], [10.031, 5.447, 20.099], [5.888, 10.7, 19.816], [8.658, 5.446, 21.567], [3.362, 7.207, 19.624], [10.025, 1.951, 20.1], [6.448, 5.404, 13.781], [4.773, 8.953, 20.109], [3.36, 10.705, 19.621], [7.361, 10.7, 21.201], [8.62, 3.691, 19.616], [3.168, 7.164, 17.526], [7.363, 7.199, 21.202], [7.364, 3.696, 21.199], [1.995, 8.929, 17.853], [5.877, 2.819, 13.764], [3.402, 8.957, 21.581], [0.541, 5.522, 16.339], [9.745, 5.394, 17.946], [8.613, 7.201, 19.617], [3.182, 10.803, 17.471], [8.592, 10.732, 17.479], [0.961, 8.952, 21.628], [9.869, 7.252, 16.103], [2.111, 7.201, 21.206], [8.41, 3.576, 17.503], [5.896, 3.7, 19.808], [7.159, 1.89, 17.384], [8.599, 8.573, 10.751], [3.09, 3.699, 17.411], [0.647, 3.699, 19.808], [6.219, 5.447, 21.629], [3.897, 10.377, 14.159], [10.155, 10.55, 15.766], [4.557, 8.792, 17.868], [2.112, 3.699, 21.202], [9.76, 3.855, 15.892], [1.914, 5.502, 17.885], [0.64, 7.201, 19.815], [4.546, 2.065, 18.036], [0.638, 10.702, 19.815], [8.394, 7.202, 17.544], [2.108, 10.702, 21.205], [8.654, 8.951, 21.572], [6.956, 7.204, 16.059], [5.984, 8.985, 16.362], [3.404, 1.952, 21.578], [3.369, 3.698, 19.62], [5.869, 5.497, 16.378], [5.888, 7.202, 19.818], [0.967, 5.449, 21.628], [10.025, 8.952, 20.101], [4.78, 5.449, 20.105], [1.712, 6.597, 12.918], [9.629, 1.96, 17.969], [9.842, 9.036, 17.914], [8.61, 10.702, 19.614], [7.248, 5.396, 17.819], [2.138, 1.964, 17.287], [6.214, 8.95, 21.632], [4.615, 3.677, 15.878], [4.916, 0.405, 16.331], [0.961, 1.955, 21.63], [5.794, 9.68, 14.246], [0.733, 8.874, 16.351], [7.218, 4.033, 15.709], [3.407, 5.45, 21.574], [8.654, 1.946, 21.574], [0.185, 4.895, 13.845], [7.235, 10.369, 14.36], [7.515, 10.229, 15.86], [5.318, 3.586, 10.814], [8.245, 1.706, 12.13], [0.758, 5.454, 12.488], [1.478, 8.42, 12.756], [2.539, 9.942, 15.619], [3.485, 1.812, 14.176], [8.489, 0.541, 13.748], [3.907, 8.04, 11.993], [0.564, 10.307, 13.276], [8.406, 10.023, 11.151], [5.67, 1.597, 17.093], [3.736, 4.371, 13.479]]}, "run_times": ["melt and quench of 2 cells with the learned potential PET-MAD, 64 runs (159 atoms): 2,230 to 5,603 s each on 4 vCPUs (AMD EPYC, Intel Xeon).", "r²SCAN relaxation, 128 runs (159 atoms): 107 to 1,411 s each on 16 vCPUs (AMD EPYC, Intel Xeon).", "HSE06 single point, 4 runs (159 atoms): 487 to 757 s each on 16 vCPUs (AMD EPYC, Intel Xeon)."]}